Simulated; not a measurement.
{"formula": "Rb2TaBr4Cl2", "space_group": "C2/m", "property": "magnetic ground state among collinear orders", "method": {"name": "r²SCAN+rVV10", "program": "dft", "known_error": "On insulators without a U in our tests, it told rightly whether a magnet has a net moment or is an antiferromagnet in 124 of 135, missed measured ordered moments by 0.4 μB on average, and gave an order to 9 of 22 that really have none. Its competing phases and elements may have used any of our builds. Put on one zero, their energies agreed within 0.13 meV per atom in nine of ten, but about one magnetic run in fifty ended in another state."}, "notes": ["The moments are spins alone, and a site's is that within a sphere whose radius is about 0.4 of its atom's shortest bond. That holds only a third to three quarters of a 4d or 5d ion's spin.", "The values with spin–orbit coupling rest on a further run, with no atom moved and the spins started along c. All the others leave it out.", "Without a U, the gap in r²SCAN+rVV10 of a compound with moments on an open d shell can be several times too narrow.", "The magnetic orders were compared without spin–orbit coupling, which is strong on Ta, and can change which is lowest."], "caution": "Some of these results are doubtful; see the notes after them.", "values": {"magnetic_order": "antiferromagnetic", "kind_of_order_is_decided_in_this_method": true, "net_moment_μB_per_formula_unit": 0.0, "site_moments_μB": {"Ta": [0.53, -0.53]}, "with_spin_orbit": {"sizes_of_spin_moments_μB": {"Ta": 0.52}}, "without_it_on_the_same_k_points": {"sizes_of_spin_moments_μB": {"Ta": 0.53}}, "list_of_orders": [{"order": "the ground state's order (spins opposed in none of the Ta–Ta pairs at 6.04 Å and half at 7.12 Å)", "energy_meV_per_magnetic_atom": -4.5}, {"order": "spins opposed in all of the Ta–Ta pairs at 6.04 Å and half at 7.12 Å", "energy_meV_per_magnetic_atom": -2.9}, {"order": "parallel spins", "energy_meV_per_magnetic_atom": 0}, {"order": "spins opposed in none of the Ta–Ta pairs at 6.04 Å and all at 7.12 Å", "energy_meV_per_magnetic_atom": 0.8}]}, "structure": {"cell": {"a": 12.108, "b": 7.486, "c": 6.042, "beta": 94.01}, "sites": [["Rb", "4i", 0.3429, 0, 0.7276], ["Ta", "2a", 0, 0, 0], ["Br", "8j", 0.0973, 0.2481, 0.7838], ["Cl", "4i", 0.1497, 0, 0.2704]], "relaxed_in": "r²SCAN+rVV10", "starting_structure": "a calculated one from the Alexandria database"}, "ground_state": {"method": "r²SCAN+rVV10", "program": "dft", "energy_above_hull_meV_per_atom": 11}, "notes_on_the_results": {"notes": ["By their coarse meshes of k-points, the list's energies can be several meV off.", "Spins are parallel out to 6.04 Å, and opposed in half of the Ta–Ta pairs at 7.12 Å and in all at 7.49 Å. The spins form alternating (110) layers, 6.4 Å apart. With its spins parallel, the net moment is 1.00 μB per formula unit, which counts the spin outside the spheres too.", "This is the lowest state found from seven collinear starts. The list's distances and energies, per Ta, are from rougher runs with fewer k-points, on the structure relaxed from parallel spins. With the full k-points, and relaxed only where that promised a gain, this state lies 4.5 meV per Ta below parallel spins. Relaxing this order promised next to no gain, so its structure is the one to which the parallel start relaxed. The list leaves out further states, from +1.8 up."]}}